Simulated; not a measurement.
{"material": "amorphous Al₀.₅Si₀.₅N₁.₁₇ on monolayer WSe₂", "family": "amorphous insulators on monolayer channels", "design": {"channel": "WSe2", "host": "Al", "guest": "Si", "share": 0.5, "nitrogen": 1}, "what": "one periodic stack of amorphous Al₀.₅Si₀.₅N₁.₁₇ and monolayer WSe₂, with two interfaces", "formula": "Al37W12H8N89Se24Si37", "method": "A stack is periodic, with one perfect trigonal prismatic sheet of 12 formula units between the two faces of a film of the insulator. The film was melted and quenched alone by the learned potential PET-MAD, with every mass set to 25 u, and four hydrogens on each face, which extra anions balance (two H₂O in an oxide). Restraints kept it within 21 Å, the anions apart, and each hydrogen on an anion near its face. That potential, with D3's dispersion, laid the sheet on the film and set the stack's height. Then r²SCAN+rVV10 relaxed its atoms for up to about eight steps at Γ, and r²SCAN at one other k-point lined up the sheet and the film's middle by the potentials at their atoms. The insulator's edges are medians over 5 cells of the glass alone, which PET-MAD quenched and r²SCAN relaxed. They are from PBE0 with 1/ε∞ of exact exchange, in one snapshot of PET-MAD's zero-point and 300 K vibrations. The sheet is cut from the 2H crystal, as r²SCAN+rVV10 relaxes that. Its edges are the free sheet's in HSE06, each moved as spin–orbit coupling moves r²SCAN's. The code is our DFT code, but for the crystal, the spin–orbit shifts and the glass's ε∞, which are VASP's.", "check_against_measurements": {"summary": "This method failed its check, against 20 barriers for holes by photoemission on MoS₂ and WS₂ of one or more layers. A change of insulator was 1.31 eV off (root mean square), where 0.5 was allowed and predicting no change gives 1.28. The values were 1.0 eV off, and the worst, one each of TiO₂ and ZnO, 2.5 eV. Three changes of channel on silica were 0.95 eV off, against 0.57. Six conduction edges by internal photoemission were from 0.4 eV too low to 1.4 eV too high. These figures are from before hydrogen was tethered to the anions in the melt. The channel's gap, which the barrier for electrons subtracts, is unchecked, as are the density, the permittivity and the bonds.", "properties": {}}, "caveats": ["The barriers rest on the dipoles of the film's faces, which the potential and the assumed amount of hydrogen set, and the standard errors leave that out. The potential feels no long-range field, and nothing keeps a film unpolarised. So a stack's barriers are for the film's middle, between faces whose own can differ by 2 eV. An insulator that is grown on a sheet may meet it quite differently, and its screening of the sheet's gap isn't included.", "A stack has a gap if r²SCAN gives it over 0.3 eV at its one k-point. The others are averaged in, and the mean is unsound if they are the majority.", "By our own rule, a cell is partly crystallised if its cations' strongest Bragg peak is over half a perfect crystal's. Glassy ones have 0.15 to 0.4 of it, and some lie between.", "The hybrid's gaps of these glasses can miss those of real films by about 2 eV either way. Silica's is 9.9 eV against a measured 8.9 (Afanas'ev and Stesmans, 2000).", "The quick quench leaves defects in some films, such as molecules of water, or silicon with under four anions."], "this_stack": {"electron_barrier_ev": 1.152, "hole_barrier_ev": 1.349, "r2scan_gap_at_one_k_point_ev": 1.779}, "mean_of_all_stacks": {"electron_barrier_ev": 1.005, "hole_barrier_ev": 1.495, "percent_with_a_gap": 93.75}, "partly_crystallised": false, "strongest_bragg_peak_of_the_cations": 0.225, "closest_pair_across_without_hydrogen": {"atoms": "Se–N", "angstrom": 3.28}, "hydrogens_on_no_anion": 0, "oxygens_with_two_or_more_hydrogens": 0, "silicons_with_under_four_anions": 3, "quench_ps": 13.8, "structure_from_learned_potential": {"lattice_angstrom": [[11.424, 0.0, 0.0], [-5.712, 9.894, 0.0], [0.0, 0.0, 28.394]], "sites_fractional": [["W", 0.1644, 0.6826, 0.0572], ["Se", 0.8309, 0.3472, 0.9994], ["Se", 0.8303, 0.3477, 0.1167], ["W", 0.3312, 0.0147, 0.058], ["Se", 0.9971, 0.6818, 0.999], ["Se", 0.9982, 0.6814, 0.1162], ["W", 0.1661, 0.1815, 0.0587], ["Se", 0.8312, 0.8492, 0.9999], ["Se", 0.8311, 0.8473, 0.1172], ["W", 0.3318, 0.515, 0.0577], ["Se", 0.9987, 0.1819, 0.0017], ["Se", 0.9989, 0.1825, 0.1172], ["W", 0.498, 0.8481, 0.0581], ["Se", 0.164, 0.5139, 0.9992], ["Se", 0.1642, 0.5171, 0.1152], ["W", 0.4983, 0.3479, 0.0578], ["Se", 0.1645, 0.0152, 0.9995], ["Se", 0.1647, 0.0142, 0.117], ["W", 0.6645, 0.6819, 0.0582], ["Se", 0.331, 0.3475, 0.9993], ["Se", 0.3331, 0.3491, 0.1163], ["W", 0.8303, 0.0141, 0.0592], ["Se", 0.4985, 0.6817, 0.9993], ["Se", 0.4972, 0.6811, 0.1168], ["W", 0.664, 0.1808, 0.0583], ["Se", 0.3322, 0.8488, 0.9991], ["Se", 0.3304, 0.8476, 0.1164], ["W", 0.8313, 0.5146, 0.0578], ["Se", 0.4982, 0.1811, 0.9994], ["Se", 0.4974, 0.1812, 0.1168], ["W", 0.9978, 0.8483, 0.0581], ["Se", 0.6647, 0.5154, 0.9993], ["Se", 0.665, 0.5149, 0.1163], ["W", 0.9972, 0.3487, 0.0584], ["Se", 0.6657, 0.0148, 0.9998], ["Se", 0.663, 0.0143, 0.1175], ["Si", 0.7382, 0.8596, 0.783], ["N", 0.1932, 0.0592, 0.725], ["Al", 0.0426, 0.4499, 0.6822], ["N", 0.703, 0.8878, 0.6616], ["Si", 0.0307, 0.2228, 0.845], ["Al", 0.2178, 0.7236, 0.2971], ["N", 0.2787, 0.1992, 0.3766], ["Al", 0.5608, 0.1789, 0.6699], ["N", 0.2917, 0.4945, 0.4828], ["N", 0.2389, 0.3261, 0.2952], ["N", 0.7528, 0.6003, 0.4169], ["N", 0.1635, 0.8678, 0.6416], ["N", 0.0587, 0.004, 0.525], ["Si", 0.2951, 0.4601, 0.6761], ["N", 0.0566, 0.4523, 0.5409], ["Si", 0.9386, 0.9783, 0.8609], ["Si", 0.8127, 0.9662, 0.7057], ["Si", 0.3672, 0.8212, 0.3972], ["N", 0.8693, 0.8665, 0.7365], ["N", 0.3234, 0.2133, 0.5689], ["N", 0.9581, 0.1156, 0.8916], ["Al", 0.6609, 0.0078, 0.3515], ["N", 0.4176, 0.7781, 0.6308], ["Al", 0.9848, 0.5763, 0.5526], ["Al", 0.5494, 0.2252, 0.7772], ["Si", 0.6976, 0.3875, 0.2549], ["N", 0.9307, 0.1396, 0.5629], ["N", 0.07, 0.0749, 0.6305], ["N", 0.1438, 0.2164, 0.4729], ["Si", 0.7144, 0.3471, 0.5428], ["N", 0.7341, 0.3791, 0.7844], ["N", 0.5705, 0.4624, 0.6321], ["N", 0.602, 0.7041, 0.5817], ["Al", 0.2863, 0.3591, 0.4456], ["N", 0.6615, 0.4169, 0.4992], ["Al", 0.8166, 0.7192, 0.8537], ["N", 0.3919, 0.1725, 0.6636], ["Al", 0.9554, 0.7865, 0.3133], ["Al", 0.2313, 0.1615, 0.5134], ["N", 0.3799, 0.8651, 0.2652], ["N", 0.8012, 0.269, 0.5181], ["N", 0.3197, 0.9453, 0.3917], ["N", 0.0859, 0.5549, 0.8028], ["Al", 0.1933, 0.009, 0.3865], ["N", 0.8418, 0.6768, 0.6524], ["N", 0.8022, 0.1988, 0.3569], ["N", 0.957, 0.8558, 0.8884], ["Al", 0.5026, 0.7984, 0.5713], ["Si", 0.3803, 0.5927, 0.3536], ["Al", 0.7838, 0.0938, 0.5255], ["Al", 0.0442, 0.0342, 0.7541], ["N", 0.6273, 0.1665, 0.7282], ["Al", 0.5164, 0.2933, 0.4651], ["N", 0.1619, 0.375, 0.848], ["N", 0.5506, 0.9493, 0.4085], ["Si", 0.6846, 0.7734, 0.3427], ["N", 0.3578, 0.5895, 0.7954], ["N", 0.0256, 0.177, 0.3711], ["Al", 0.8938, 0.1873, 0.7555], ["N", 0.8649, 0.8613, 0.5728], ["Si", 0.5808, 0.0103, 0.7551], ["Si", 0.4511, 0.3071, 0.3827], ["Al", 0.446, 0.289, 0.6134], ["N", 0.7866, 0.4278, 0.3155], ["Al", 0.7043, 0.7571, 0.5268], ["N", 0.7882, 0.8881, 0.3885], ["N", 0.7412, 0.0075, 0.7569], ["N", 0.3574, 0.7004, 0.536], ["N", 0.5415, 0.6603, 0.3751], ["N", 0.3724, 0.1425, 0.4882], ["N", 0.7133, 0.5748, 0.7377], ["N", 0.4837, 0.8709, 0.7214], ["N", 0.049, 0.9476, 0.341], ["Si", 0.9655, 0.0013, 0.3763], ["N", 0.4638, 0.3141, 0.7479], ["Si", 0.4066, 0.1331, 0.5449], ["Si", 0.7349, 0.5343, 0.7941], ["Al", 0.1873, 0.5118, 0.4318], ["Si", 0.5465, 0.05, 0.5821], ["Si", 0.7949, 0.5561, 0.4732], ["N", 0.918, 0.3569, 0.7318], ["Si", 0.9409, 0.2556, 0.3903], ["N", 0.0283, 0.0884, 0.813], ["N", 0.3969, 0.5821, 0.291], ["Al", 0.1963, 0.0299, 0.6596], ["N", 0.7728, 0.6991, 0.321], ["Al", 0.2446, 0.5188, 0.5459], ["Si", 0.4888, 0.0702, 0.3918], ["N", 0.2553, 0.4417, 0.3837], ["N", 0.5709, 0.4234, 0.2426], ["Si", 0.3257, 0.215, 0.7143], ["N", 0.5724, 0.2191, 0.5712], ["Al", 0.4373, 0.6855, 0.7382], ["N", 0.0284, 0.3146, 0.6438], ["Si", 0.3978, 0.6716, 0.4823], ["N", 0.2979, 0.5099, 0.6128], ["N", 0.8604, 0.4839, 0.2328], ["N", 0.2312, 0.5576, 0.6979], ["Si", 0.9417, 0.3969, 0.4893], ["N", 0.1174, 0.523, 0.2825], ["Si", 0.0466, 0.7199, 0.6616], ["N", 0.6421, 0.5578, 0.8373], ["Si", 0.9691, 0.827, 0.5358], ["N", 0.556, 0.0916, 0.3352], ["Al", 0.9131, 0.4052, 0.799], ["Si", 0.2021, 0.5071, 0.8156], ["N", 0.0898, 0.6039, 0.6375], ["Al", 0.9819, 0.3052, 0.5826], ["Si", 0.2272, 0.4607, 0.2709], ["N", 0.9988, 0.3717, 0.4338], ["N", 0.5959, 0.7311, 0.7683], ["N", 0.5818, 0.0508, 0.6401], ["Al", 0.0363, 0.6722, 0.7806], ["Al", 0.754, 0.786, 0.6228], ["N", 0.5796, 0.7278, 0.4732], ["N", 0.8132, 0.4765, 0.5824], ["N", 0.617, 0.975, 0.55], ["N", 0.4629, 0.5636, 0.6899], ["Al", 0.861, 0.7906, 0.4305], ["Al", 0.574, 0.5872, 0.4278], ["Si", 0.9846, 0.0347, 0.5782], ["N", 0.0043, 0.7045, 0.7205], ["Si", 0.2645, 0.6385, 0.6424], ["N", 0.5367, 0.2301, 0.4066], ["Si", 0.7588, 0.333, 0.7243], ["N", 0.3095, 0.6978, 0.4378], ["Al", 0.7125, 0.5305, 0.3485], ["N", 0.6425, 0.8752, 0.3106], ["N", 0.7128, 0.3713, 0.6731], ["Al", 0.4903, 0.5718, 0.6217], ["Al", 0.5551, 0.4707, 0.7071], ["Si", 0.0042, 0.0618, 0.4743], ["N", 0.0637, 0.7603, 0.5507], ["N", 0.254, 0.4437, 0.2125], ["N", 0.8955, 0.2425, 0.8187], ["N", 0.8378, 0.727, 0.4949], ["N", 0.2377, 0.2966, 0.6887], ["N", 0.8942, 0.6503, 0.8132], ["Al", 0.4976, 0.0441, 0.2741], ["Al", 0.4446, 0.4284, 0.2855], ["N", 0.6478, 0.2171, 0.2615], ["N", 0.4611, 0.4032, 0.434], ["N", 0.9663, 0.1191, 0.7123], ["Si", 0.5442, 0.8996, 0.6649], ["N", 0.5224, 0.0604, 0.8028], ["Al", 0.2176, 0.8535, 0.5835], ["Al", 0.5205, 0.6005, 0.8114], ["N", 0.7843, 0.862, 0.8382], ["N", 0.8322, 0.0196, 0.4741], ["Al", 0.6754, 0.9014, 0.4403], ["Si", 0.7061, 0.2468, 0.3216], ["N", 0.3786, 0.9835, 0.567], ["N", 0.0433, 0.698, 0.2992], ["N", 0.5299, 0.4113, 0.3379], ["N", 0.024, 0.9637, 0.429], ["N", 0.9313, 0.5399, 0.4858], ["Si", 0.741, 0.4976, 0.6326], ["Si", 0.1984, 0.2805, 0.352], ["Si", 0.8518, 0.7071, 0.7156], ["Si", 0.9673, 0.5321, 0.2814], ["N", 0.3398, 0.7242, 0.3463], ["Si", 0.0726, 0.2016, 0.6645], ["Al", 0.4677, 0.7797, 0.2902], ["H", 0.8913, 0.5009, 0.1989], ["H", 0.2577, 0.5145, 0.1901], ["H", 0.1926, 0.3512, 0.1984], ["H", 0.5843, 0.4699, 0.2108], ["H", 0.4728, 0.0026, 0.8308], ["H", 0.0358, 0.8642, 0.9069], ["H", 0.9292, 0.1277, 0.9236], ["H", 0.805, 0.1734, 0.8329]]}, "structure_after_r2scan": {"lattice_angstrom": [[11.424, 0.0, 0.0], [-5.712, 9.894, 0.0], [0.0, 0.0, 28.394]], "sites_fractional": [["W", 0.2177, 0.7611, 0.0526], ["Se", 0.8842, 0.4272, 0.9933], ["Se", 0.8836, 0.4267, 0.1106], ["W", 0.3837, 0.0939, 0.0522], ["Se", 0.0514, 0.7607, 0.9939], ["Se", 0.0504, 0.7603, 0.1114], ["W", 0.2179, 0.2607, 0.0522], ["Se", 0.8834, 0.9264, 0.9941], ["Se", 0.8837, 0.9273, 0.1114], ["W", 0.3841, 0.5935, 0.0523], ["Se", 0.0519, 0.2622, 0.9938], ["Se", 0.0504, 0.2601, 0.1108], ["W", 0.5505, 0.927, 0.0524], ["Se", 0.2177, 0.5945, 0.9935], ["Se", 0.2178, 0.5949, 0.111], ["W", 0.551, 0.4271, 0.0519], ["Se", 0.2164, 0.0934, 0.9933], ["Se", 0.2175, 0.0941, 0.1112], ["W", 0.7171, 0.7603, 0.0526], ["Se", 0.3841, 0.4272, 0.9931], ["Se", 0.3852, 0.4271, 0.111], ["W", 0.8838, 0.0938, 0.0524], ["Se", 0.5506, 0.7602, 0.9936], ["Se", 0.5502, 0.7602, 0.1114], ["W", 0.7168, 0.26, 0.052], ["Se", 0.3839, 0.9271, 0.9935], ["Se", 0.3844, 0.928, 0.1113], ["W", 0.8839, 0.594, 0.0522], ["Se", 0.5502, 0.2601, 0.9931], ["Se", 0.5506, 0.2605, 0.111], ["W", 0.0504, 0.9272, 0.0525], ["Se", 0.7177, 0.5946, 0.9932], ["Se", 0.7172, 0.5932, 0.1111], ["W", 0.0512, 0.4279, 0.0523], ["Se", 0.7169, 0.0933, 0.9934], ["Se", 0.717, 0.0939, 0.1112], ["Si", 0.725, 0.8407, 0.7849], ["N", 0.181, 0.0429, 0.7266], ["Al", 0.0323, 0.4339, 0.6838], ["N", 0.692, 0.8708, 0.6632], ["Si", 0.0185, 0.2036, 0.8469], ["Al", 0.208, 0.7099, 0.2979], ["N", 0.2696, 0.1828, 0.3764], ["Al", 0.5498, 0.1615, 0.6716], ["N", 0.2823, 0.4795, 0.4839], ["N", 0.2313, 0.312, 0.2956], ["N", 0.7427, 0.5843, 0.418], ["N", 0.1533, 0.8511, 0.6425], ["N", 0.0486, 0.989, 0.5263], ["Si", 0.2844, 0.4441, 0.6779], ["N", 0.046, 0.4356, 0.5423], ["Si", 0.927, 0.9593, 0.8631], ["Si", 0.801, 0.9484, 0.7075], ["Si", 0.3568, 0.8048, 0.3978], ["N", 0.8575, 0.8491, 0.7381], ["N", 0.3161, 0.2009, 0.5694], ["N", 0.9475, 0.0974, 0.8941], ["Al", 0.6504, 0.9928, 0.3522], ["N", 0.4065, 0.7621, 0.6319], ["Al", 0.975, 0.5603, 0.5547], ["Al", 0.5387, 0.2083, 0.779], ["Si", 0.6885, 0.3743, 0.2562], ["N", 0.9194, 0.1237, 0.5647], ["N", 0.0596, 0.0585, 0.6321], ["N", 0.1358, 0.2007, 0.4737], ["Si", 0.7046, 0.3309, 0.5436], ["N", 0.7232, 0.3615, 0.7858], ["N", 0.5599, 0.4445, 0.6341], ["N", 0.5912, 0.6858, 0.583], ["Al", 0.2767, 0.3442, 0.4468], ["N", 0.651, 0.4013, 0.5003], ["Al", 0.8036, 0.6998, 0.8551], ["N", 0.3798, 0.1541, 0.6653], ["Al", 0.9451, 0.7725, 0.3138], ["Al", 0.2221, 0.1452, 0.5143], ["N", 0.3685, 0.8499, 0.2662], ["N", 0.7893, 0.2524, 0.5178], ["N", 0.3085, 0.9285, 0.3925], ["N", 0.0744, 0.5377, 0.8049], ["Al", 0.1826, 0.993, 0.3869], ["N", 0.8324, 0.6594, 0.6537], ["N", 0.7907, 0.1838, 0.3581], ["N", 0.9435, 0.8353, 0.8905], ["Al", 0.4932, 0.7817, 0.5729], ["Si", 0.3694, 0.5763, 0.3539], ["Al", 0.7737, 0.079, 0.5267], ["Al", 0.0317, 0.0168, 0.7562], ["N", 0.6164, 0.1483, 0.7299], ["Al", 0.5055, 0.2774, 0.4663], ["N", 0.1474, 0.357, 0.8501], ["N", 0.54, 0.9341, 0.4096], ["Si", 0.6736, 0.7579, 0.3436], ["N", 0.3445, 0.5686, 0.7966], ["N", 0.0153, 0.1615, 0.3717], ["Al", 0.878, 0.1692, 0.7566], ["N", 0.8541, 0.8449, 0.574], ["Si", 0.5673, 0.9914, 0.7569], ["Si", 0.4416, 0.2907, 0.3838], ["Al", 0.434, 0.2715, 0.6154], ["N", 0.7775, 0.4137, 0.3168], ["Al", 0.6931, 0.7377, 0.5285], ["N", 0.7773, 0.8713, 0.3897], ["N", 0.7278, 0.9884, 0.7585], ["N", 0.3484, 0.6858, 0.537], ["N", 0.5303, 0.6423, 0.3755], ["N", 0.3624, 0.125, 0.489], ["N", 0.7034, 0.5568, 0.7387], ["N", 0.4702, 0.8526, 0.7229], ["N", 0.0383, 0.9338, 0.3412], ["Si", 0.9542, 0.9858, 0.3771], ["N", 0.4537, 0.2971, 0.7492], ["Si", 0.3978, 0.1182, 0.5459], ["Si", 0.7243, 0.5169, 0.7954], ["Al", 0.1778, 0.4956, 0.4327], ["Si", 0.5362, 0.0334, 0.5835], ["Si", 0.7847, 0.5401, 0.4745], ["N", 0.9078, 0.3406, 0.7334], ["Si", 0.9293, 0.239, 0.3917], ["N", 0.0206, 0.0702, 0.816], ["N", 0.3856, 0.5652, 0.2911], ["Al", 0.1855, 0.0124, 0.6613], ["N", 0.7627, 0.6845, 0.3219], ["Al", 0.2352, 0.504, 0.547], ["Si", 0.478, 0.0537, 0.393], ["N", 0.2452, 0.4249, 0.3842], ["N", 0.5645, 0.415, 0.244], ["Si", 0.3144, 0.1983, 0.7161], ["N", 0.563, 0.2024, 0.572], ["Al", 0.4248, 0.6666, 0.7398], ["N", 0.0192, 0.2983, 0.6458], ["Si", 0.3885, 0.6565, 0.4833], ["N", 0.2881, 0.4943, 0.6139], ["N", 0.8513, 0.4698, 0.234], ["N", 0.221, 0.5426, 0.6991], ["Si", 0.9319, 0.3812, 0.4905], ["N", 0.1087, 0.5108, 0.2841], ["Si", 0.0352, 0.703, 0.6625], ["N", 0.6313, 0.5404, 0.8384], ["Si", 0.9593, 0.8116, 0.537], ["N", 0.5443, 0.0757, 0.3362], ["Al", 0.9023, 0.3876, 0.8007], ["Si", 0.1896, 0.4888, 0.8174], ["N", 0.0786, 0.587, 0.6385], ["Al", 0.9753, 0.2898, 0.5847], ["Si", 0.2133, 0.4434, 0.2708], ["N", 0.9906, 0.358, 0.4348], ["N", 0.5831, 0.7122, 0.7702], ["N", 0.5697, 0.0335, 0.6417], ["Al", 0.0268, 0.6562, 0.782], ["Al", 0.7439, 0.7691, 0.6244], ["N", 0.571, 0.713, 0.4742], ["N", 0.8023, 0.46, 0.5835], ["N", 0.6075, 0.9586, 0.5516], ["N", 0.4523, 0.5473, 0.6914], ["Al", 0.8509, 0.7745, 0.4316], ["Al", 0.5639, 0.5721, 0.4287], ["Si", 0.9738, 0.0187, 0.5797], ["N", 0.9951, 0.6893, 0.7217], ["Si", 0.2538, 0.6219, 0.6433], ["N", 0.5272, 0.2141, 0.4081], ["Si", 0.748, 0.3159, 0.7259], ["N", 0.3008, 0.681, 0.4382], ["Al", 0.7029, 0.5159, 0.3495], ["N", 0.631, 0.8596, 0.3116], ["N", 0.7031, 0.3516, 0.6739], ["Al", 0.4798, 0.5542, 0.6234], ["Al", 0.544, 0.4546, 0.7087], ["Si", 0.995, 0.0473, 0.4752], ["N", 0.0541, 0.7445, 0.5513], ["N", 0.212, 0.4155, 0.2121], ["N", 0.8825, 0.2225, 0.8201], ["N", 0.828, 0.7112, 0.4961], ["N", 0.2267, 0.2807, 0.6909], ["N", 0.8838, 0.6347, 0.8139], ["Al", 0.4858, 0.0287, 0.2748], ["Al", 0.4367, 0.4153, 0.2873], ["N", 0.6342, 0.2042, 0.2634], ["N", 0.4509, 0.3875, 0.4349], ["N", 0.954, 0.1024, 0.7143], ["Si", 0.5324, 0.8824, 0.6665], ["N", 0.5084, 0.0423, 0.8043], ["Al", 0.2079, 0.8382, 0.5844], ["Al", 0.5077, 0.581, 0.8133], ["N", 0.7731, 0.8442, 0.8399], ["N", 0.8247, 0.0094, 0.4743], ["Al", 0.6669, 0.8885, 0.4415], ["Si", 0.6939, 0.232, 0.3231], ["N", 0.3688, 0.9682, 0.5679], ["N", 0.0331, 0.6836, 0.3004], ["N", 0.5212, 0.3939, 0.3389], ["N", 0.013, 0.9478, 0.4299], ["N", 0.9208, 0.5239, 0.4873], ["Si", 0.7299, 0.479, 0.6343], ["Si", 0.1886, 0.2639, 0.3523], ["Si", 0.8417, 0.69, 0.7173], ["Si", 0.9578, 0.5177, 0.2826], ["N", 0.3303, 0.7084, 0.3468], ["Si", 0.0618, 0.1844, 0.6666], ["Al", 0.4563, 0.7639, 0.2905], ["H", 0.881, 0.4869, 0.2], ["H", 0.1841, 0.4608, 0.1877], ["H", 0.2041, 0.3287, 0.2004], ["H", 0.5839, 0.4687, 0.2136], ["H", 0.4568, 0.985, 0.8322], ["H", 0.025, 0.8432, 0.9071], ["H", 0.8991, 0.1043, 0.9225], ["H", 0.7922, 0.1547, 0.8349]]}, "definitions": "The barrier for holes is the channel's valence edge less the insulator's, and that for electrons is the insulator's conduction edge less the channel's. By our own rule, the glass's valence edge passes over one filled level for every 20 anions, which in oxides usually puts it 0.2 to 0.7 eV under the highest, and with nitrogen can put it further. Its conduction edge passes over up to as many empty levels that are spread over fewer than ten atoms.", "run_times": ["r²SCAN and HSE06 on the channel in our DFT code, 2 runs (3 to 12 atoms): 24 to 45 s each on 16 vCPUs (AMD EPYC, Intel Xeon).", "melt, quench and vibrations of the glass with PET-MAD, 6 runs (130 atoms): 1,259 to 3,785 s each on 4 vCPUs (AMD EPYC, Intel Xeon).", "r²SCAN relaxation of the glass in our DFT code, 5 runs (130 atoms): 117 to 394 s each on 16 vCPUs (AMD EPYC, Intel Xeon).", "levels of the glass in our DFT code, once with HSE06 and twice with dielectric-dependent PBE0, 5 runs (130 atoms): 137 to 277 s each on 16 vCPUs (AMD EPYC, Intel Xeon).", "r²SCAN relaxation of the glass in our DFT code, with no result: 255 s on 16 vCPUs (Intel Xeon).", "melt and quench of the film with PET-MAD, 16 runs (171 atoms): 2,177 to 3,302 s each on 4 vCPUs (AMD EPYC).", "relaxation of the sheet on the film with PET-MAD and D3, 16 runs (207 atoms): 359 to 943 s each on 4 vCPUs (AMD EPYC).", "r²SCAN+rVV10 relaxation of the stack in our DFT code, 16 runs (207 atoms): 64 to 144 s each on 16 vCPUs (AMD EPYC, Intel Xeon)."]}